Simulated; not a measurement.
{"formula": "CeVO4F", "space_group": "C2/m", "property": "Bader charges", "method": {"name": "r²SCAN, with Bader's analysis of the density", "program": "our DFT code", "known_error": "In our tests on over 100 crystals, our DFT code's and VASP's mean charges of an element differed by 0.01 e in the median, and by about 0.3 e at most, in perchlorates, where our DFT code's match a calculation with all the electrons."}, "notes": ["Sites are numbered by element in the order of the structure's list, and are given only where an element's atoms differ by 0.05 e or more.", "A Bader charge is not an oxidation state: in a salt it's usually smaller, and in an alloy it also counts how the atoms share the space.", "Our own script averages the atoms' charges, and gives any maximum of the density on a bond between two like atoms of a non-metal or metalloid to those atoms.", "The remaining notes are on the crystal's structure and ground state.", "The gap in r²SCAN is typically 20 to 30% too narrow, by our tests."], "values": {"mean_charges_e": {"Ce": 2.56, "V": 2.29, "O": -1.03, "F": -0.71}, "charges_of_unlike_sites_e": {"O1": -0.98, "O2": -1.0, "O3": -1.07}, "mean_basin_volumes_Å3": {"Ce": 14.9, "V": 7.7, "O": 16.2, "F": 15.6}}, "structure": {"cell": {"a": 9.414, "b": 7.16, "c": 6.767, "beta": 107.69}, "sites": [["Ce", "4i", 0.2157, 0, 0.1173], ["V", "4i", 0.3496, 0, 0.7178], ["O", "4i", 0.2558, 0, 0.4637], ["O", "4i", 0.4647, 0, 0.2415], ["O", "8j", 0.2005, 0.3157, 0.1515], ["F", "4i", 0.018, 0, 0.8266]], "relaxed_in": "r²SCAN", "starting_structure": "a calculated one from the Alexandria database"}, "ground_state": {"method": "r²SCAN", "program": "our DFT code", "energy_above_hull_meV_per_atom": 0, "magnetic_order": "none"}, "notes_on_the_results": {"notes": ["The basins leave out 5% of the cell, where the density is under 0.001 electrons per bohr³."]}, "run_times": {"this_property": ["Our DFT code, r²SCAN single point with Bader charges (14 atoms, 192 k-points): 44 s on 4 vCPUs (AMD EPYC)."]}}